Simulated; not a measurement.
{"formula": "Sc5Au4Ga", "space_group": "P4/mmm", "property": "Mössbauer parameters", "of": {"nucleus": "197Au"}, "method": {"name": "r²SCAN", "program": "dft", "known_error": "In our tests on ten salts, and no alloy, its splittings missed the measured ones by 0.4 mm/s on average, and by as much where they were small."}, "notes": ["The parameters are for atoms at rest. They are calculated with harder PAW data than usual. Velocities are for the γ ray of 77.3 keV. The splitting has the sign of eQVzz, for the ground level's tabulated quadrupole moment Q of +547 mb (Stone, IAEA, INDC(NDS)-0833, 2021). A site's number counts its element's sites in the structure's order.", "Spin–orbit coupling is left out, which can move the gradients at and beside Au. In our tests it moved some heavy elements' by next to nothing, and Bi's in Bi₂Se₃ by over half.", "The line was fitted to shifts from −1.47 to +2.45 mm/s, so one outside that range may be further off."], "caution": "Some of these results are doubtful; see the notes after them.", "values": {"sites": {"Au1": {"isomer_shift_mm_per_s": null}, "Au2": {"isomer_shift_mm_per_s": null}}}, "structure": {"cell": {"a": 3.371, "c": 16.947}, "sites": [["Sc", "1a", 0, 0, 0], ["Sc", "2g", 0, 0, 0.2011], ["Sc", "2g", 0, 0, 0.4015], ["Au", "2h", 0.5, 0.5, 0.0991], ["Au", "2h", 0.5, 0.5, 0.3044], ["Ga", "1d", 0.5, 0.5, 0.5]], "relaxed_in": "r²SCAN", "starting_structure": "a calculated one from the Alexandria database"}, "ground_state": {"method": "r²SCAN", "program": "dft", "energy_above_hull_meV_per_atom": 9, "magnetic_order": "none"}, "notes_on_the_results": {"notes": ["At Au1 the isomer shift comes out as +5.74 mm/s.", "At Au1 the calculation gives a quadrupole splitting of −0.04 mm/s, from Vzz = −0.40 along c and η = 0 (a coarser mesh of k-points changes it by 0.05 mm/s), with Vzz in 10²¹ V/m². The mesh changes the quadrupole splitting by more than its size, so it isn't given as a value.", "At Au2 the isomer shift comes out as +5.60 mm/s.", "At Au2 the calculation gives a quadrupole splitting of −0.02 mm/s, from Vzz = −0.195 along c and η = 0 (a coarser mesh of k-points changes it by 0.06 mm/s), with Vzz in 10²¹ V/m². The mesh changes the quadrupole splitting by more than its size, so it isn't given as a value.", "By Löwdin's projections, Au1's d orbitals hold 9.60 electrons, and dxy + dx²−y² − (dxz + dyz)/2 − dz² is 0.00, with z along the axis of Vzz; Au2's d orbitals hold 9.59 electrons, and dxy + dx²−y² − (dxz + dyz)/2 − dz² is 0.00, with z along the axis of Vzz. These counts move charge from anions to cations, so they compare only between sites with like neighbours, and to about 0.03 electron. A positive imbalance makes Vzz more positive, but uneven p orbitals, which aren't counted, often outweigh it.", "The isomer shift is against a source in Pt, from the density at the nucleus by a straight line that is fitted to the measured shifts of 12 sites. It misses those by nearly a fifth of their range, so the shift isn't given as a value."]}, "run_times": {"this_property": ["r²SCAN single point with electric field gradients (10 atoms, 2,028 k-points, 800 eV cutoff): 54 s on 16 vCPUs (AMD EPYC).", "r²SCAN single point with electric field gradients (10 atoms, 968 k-points, 800 eV cutoff): 2.0 min on 4 vCPUs (AMD EPYC).", "r²SCAN single point (10 atoms, 484 k-points): 27 s on 4 vCPUs (AMD EPYC).", "Together these used 24 vCPU-minutes."]}}